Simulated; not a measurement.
{"title": "Selective deposition: MoCl₅ [molybdenum pentachloride] on a layer of the inhibitor IMe [1,3-dimethylimidazol-2-ylidene] on bare Mo(110)", "layer": {"each_molecule_binds_by": "IMe → C₅H₇N₂* + ½ H₂", "molecules_in_the_full_cell": 4, "molecules_per_nm2": 2.6, "note": "The layer is taken as given here, whether or not it would form and last at a process's temperature."}, "notation": "A star marks what is bound to the surface, and an inhibitor's group is written as its formula in square brackets.", "series": [{"series": "Selective deposition: MoCl₅ [molybdenum pentachloride] on a layer of IMe [1,3-dimethylimidazol-2-ylidene] on each surface", "what_changes": "the surface"}, {"series": "Selective deposition: each precursor on a layer of IMe [1,3-dimethylimidazol-2-ylidene] on bare Mo(110)", "what_changes": "the precursor"}, {"series": "Selective deposition: MoCl₅ [molybdenum pentachloride] on a layer of each inhibitor on bare Mo(110)", "what_changes": "the inhibitor"}], "method": {"slab": "The slab was cut from the bulk crystal, with 4 atomic layers. The lowest 2 are held at the bulk's places. Its pattern was then repeated in a wider cell. Learned potentials proposed the layer's packing. For this record DFT relaxed all but the 44 held atoms of the slab's 144 (Mo₈₈C₂₀H₂₈N₈), in a periodic cell of 12.96 by 13.34 Å at 117° (1.54 nm²) that is 27.5 Å high. Those atoms and that height are the full layer's.", "dft": "Plane-wave PAW DFT, with a cutoff of 510 eV (around which the plane waves fade out), a 2×2 mesh of k-points shifted from Γ by 0.5 and 0.5 of a step, Gaussian smearing of 0.2 eV and a dipole correction. Each gas is one molecule in a box, at the same cutoff. Structures were converged on r²SCAN+rVV10's own forces, to 0.05 eV/Å, or at worst 0.1, unless a doubt says otherwise, by our optimiser, in which a learned potential only chooses the next point. Each energy is then a single point with a search for lower electronic states, magnetic ones included. The values in optB88-vdW and rev-vdW-DF2 are such single points on r²SCAN+rVV10's structures, and not those methods' own minima or saddles.", "search": "The structures were proposed by the potential PET-MAD (PET-MAD-S 1.6, learned from r²SCAN without spin), with D3(BJ) added. For binding, the whole precursor was dropped on the layer from up to 32 starts, and the lowest were briefly annealed with the layer. A reaction's own start counts as bound too, unless the potential's way in to it has a hump that would hinder it. A lower start behind such a hump is noted, or listed as a reaction if it binds by over 1.8 eV. Each search's energies count from the lowest, in DFT, of a few forms of the layer alone, among them any lower one that it had itself made. These reactions were searched, unless a note says otherwise: the sort that is fastest on the clean face and up to two others, at the roomiest places that the layer leaves, and the likeliest of a few sorts of attack on the inhibitor. For each, the precursor was lowered into the layer from up to 32 starts, held with its bonds half made, and annealed. The lowest structures were climbed to saddles, or scanned along those bonds. Where the top was low, the precursor was also drawn back out by stages, to look for a higher point on its way in. DFT then converged the best path's top and its products, but didn't follow the path between them. A saddle has a negative curvature in DFT along the reacting bonds, and may have soft unstable motions besides. Where none was reached, the top is a structure that springs held, without the springs' energy, which can lie above or below the true saddle. Where the way in has a top too, the values are for the one whose free energy at 500 K is estimated to be higher, and each rate takes whichever is higher by its own method and temperature. A second learned potential also annealed some of the best structures, and its structure is used where DFT found that clearly lower. A lower pose or path, or another reaction altogether, may exist.", "warnings": "The optimiser's points go through the program's interface for dynamics, which can warn of a trajectory's energy whenever the search jumps to an unrelated structure. A real change of electronic state at a given structure shows against its single point, and is then listed as a doubt.", "states": "All of these are r²SCAN+rVV10's, unless a key names another method. An atom's number is its place in the cell, and a bonded neighbour is any atom within about 1.3 times the sum of the covalent radii, which at a saddle can be a mere contact. Energies count from the surface before the step, with any arriving gas far away. Atoms' moments are Hirshfeld's. The dipole is the whole cell's, and is positive where its positive end is on top. The room above a site is the mean distance to the inhibitors' nearest heavy atom from points 1.5, 3 and 4.5 Å above it, each counted up to 6 Å. Positions are those of the precursor and the atoms that hold it, with the vacuum along +z.", "rates": "Rates are by transition-state theory, from each named method's energies on r²SCAN+rVV10's structures, with a value for each temperature. The spread is the range of the methods' logarithms. rev-vdW-DF2 and optB88-vdW are close kin, so their agreement shows little. Gases are ideal, with their translation, rigid rotation, symmetry number and spin. Vibrations from the clean face are r²SCAN+rVV10's harmonic ones for the same sort of state without the inhibitor, so they leave out any entropy that crowding takes. Estimated vibrations come from a rule of ours, which turns a gas's rigid motions into soft vibrations and is fitted to calculated ones, so their prefactors are only typical ones. On 919 calculated states, most of them outside that fit, it misses the free energy's thermal part by 12% on average (about 13-fold in a rate at 280 °C), and by far more with bulky ligands, so it's shifted to match a like calculated state where there is one. Every site is taken to cover 0.2 nm², to match the calculated one, to ignore its neighbours and to trap each molecule that strikes it while it's empty. Desorption follows from that by detailed balance. “At once” marks a constant over kT/h, about 10¹³ s⁻¹, where this theory fails and no spread is given. A reaction's rate is how fast an unreacted site is converted for good, if that were its only reaction. A product can fall back until its by-product leaves, or until a further step uses it up, which is assumed to take a second. Only the time that a site spends unreacted is counted, so a rate can exceed that step's. A reaction with no barrier, whose product lies below the bound molecule, is taken straight from the gas, with no wait as that molecule, so its rate is an upper limit. The rate includes the wait for a molecule, so it can't exceed the collisions, and methods that all reach that limit may still differ on the barrier. Tunnelling, other conformers and a weakly bound molecule's free gliding are left out, so the spread isn't the whole error. These are single steps on an ideal face, and not rates of growth."}, "known_errors": ["This method's transition states missed our check against measurements: r²SCAN+rVV10 put 18 of 19, mostly of small molecules on silicon and metals, lower against the gas than experiments do, and was off by 0.38 eV on average (76% of their mean size, or 3.7 decades in a rate at 250 °C), and rev-vdW-DF2 by 0.30 eV (59%). A second check judged r²SCAN+rVV10's mean errors by pass marks that we fixed beforehand. Its measurements are mostly of small molecules, and its desorptions mostly of weakly bound ones, near 200 K. The 55 free-energy barriers to desorption from metals were 22% off, mostly too high, which passes, but is no better than guessing one value for all (rev-vdW-DF2 was 30% off, mostly too low, and misses). Without Au and Ag r²SCAN+rVV10's error is 32%, which would miss. The 31 on bare oxides and graphite were 18% off, which passes (rev-vdW-DF2 was 29% off, and misses). The 20 prefactors of desorption were 1.5 decades off, mostly too high, which only just passes, but is no better than guessing one value for all. The 16 free-energy barriers to a first reaction on metals were 26% off, mostly too low, which misses (rev-vdW-DF2 was 26% off, mostly too low, and misses). The 14 free-energy barriers to a layer's decomposition on metals were 51% off, mostly too high, which misses, and is no better than guessing one value for all (rev-vdW-DF2 was 50% off, and misses). The worst was four times too high, in a perfect layer that left its fragments no free site, and 3 more layers gave no value. The 10 chances that a precursor reacts at a collision were 4.2 decades off, too high in 8, which misses, and is no better than guessing one value for all (rev-vdW-DF2 was 4.0 decades off, too high in 8, and misses). About half of those references are our estimates from the dose that saturates a face, whereas the calculation is for its best site. The 12 chances that H₂ or CH₄ reacts at a collision with a metal were 1.6 decades off, too high in 12, which passes (rev-vdW-DF2 was 1.0 decades off, too high in 10, and passes). The 43 full layers' densities were 27% off, which misses. On metals the outcome was right for 42 of 43 molecules that react on heating, and 18 of 27 that leave whole, which misses. Another 5 of its slowest cases hadn't ended. No rate was checked for a precursor of Mo, Ru or Hf, on a native oxide, or for any precursor on a layer.", "The layer is one packing in a small periodic cell, on an ideal slab, and a missing molecule repeats in every cell. A real layer has a range of gaps, and boundaries and dirt, and can spread aside to make room. A co-reactant can also change it, as by hydrolysing a silane's remaining ligands. So these numbers don't say whether a real film grows. No barrier in a layer has been checked against a measurement.", "Forty cases on layers were searched again, from another seed and with twice the effort. In r²SCAN+rVV10, 76 bound states moved by 0.06 eV on average (5% of the binding), and three were lower by 0.2 to 0.9 eV. 126 reactions' tops moved by 0.15 eV (13% of their mean distance from the gas's level): 12 were lower by 0.2 to 1.3 eV, and 14 higher by 0.2 to 1.0. So the fastest rate at 250 °C moved over a hundredfold on 17 of 75 faces. Both searches share their potentials and their rules for sites, and can miss the same path.", "Outside the rates, energies are electronic ones, extrapolated to no smearing, with no zero-point, thermal or entropy terms and no spin–orbit coupling. They hold for this slab and coverage, and the slab's size wasn't varied for this case.", "These are calculated steps on ideal slabs, and no forecast of whether or where a film grows, even where the methods agree. A rule that we built on such steps called 22 of 50 published cases of selective deposition rightly (44%), where always saying “no selectivity” gets 25."], "on_the_full_layer": {"the_layer_alone": {"room_above_the_roomiest_site_Å": 2.5, "work_function_eV": 2.35, "dipole_e_Å": 2.11}, "binding": {"value": {"quantity": "adsorption energy of the whole precursor, which is negative where it binds", "eV": {"r²SCAN+rVV10": -3.51, "optB88-vdW": -3.02, "rev-vdW-DF2": -2.76}, "agreement": "The slab's 3 methods with dispersion agree on the sign, and span 0.75 eV, or 21% of r²SCAN+rVV10's value."}, "held_by": "bonding of its Mo to an inhibitor's C and bonding of its Cl to the face's Mo", "shortest_distances_Å": {"its Cl to the face's Mo": 2.51, "its Mo to an inhibitor's C": 2.18}, "height_of_its_Mo_above_the_undisturbed_layer's_highest_heavy_atom_Å": -0.3, "bader_charge_of_the_bound_molecule_e": -1.6}, "reactions": [{"sort": "scission of its Mo–Cl bond", "equation": "MoCl₅ → MoCl₄* + Cl*", "outcome": "Its products didn't keep their bonds as DFT relaxed them."}, {"sort": "the reaction of a pose as DFT relaxed it", "equation": "MoCl₅ → its products* (Mo–Cl parted)", "outcome": "A pose that the learned potential had reached from the gas, with springs keeping the precursor whole, reacted as DFT relaxed it. No barrier before that pose was searched for.", "values": [{"quantity": "reaction energy with all the products on the surface, from the layer and the gas apart", "eV": {"r²SCAN+rVV10": -2.81, "optB88-vdW": -2.33, "rev-vdW-DF2": -2.07}, "agreement": "The slab's 3 methods with dispersion agree on the sign, and span 0.74 eV, or 26% of r²SCAN+rVV10's value."}], "states": [{"state": "the products on the surface", "energy_eV": -2.81, "height_of_its_Mo_above_the_undisturbed_layer's_highest_heavy_atom_Å": 0.3, "bonded_neighbours_Å": {"Mo145": "Cl149 2.30, Cl147 2.32, Cl146 2.42, Cl150 2.43, Cl148 2.74"}, "bader_charges_e": {"Mo145": 1.64}, "moments_muB": {"cell": 2.88, "Mo145": 2.36}, "work_function_eV": 4.65, "dipole_e_Å": 0.16}], "positions_Å": {"the products on the surface": "Mo70 3.36 5.91 12.77; Mo80 3.04 3.22 12.73; Mo145 3.51 3.01 17.23; Cl146 1.15 3.22 17.68; Cl147 3.51 0.97 18.33; Cl148 3.08 4.51 14.97; Cl149 4.10 4.92 18.38; Cl150 5.78 2.57 16.48"}}], "not_searched": ["No further reaction was searched, since in the learned potential the precursor reacts freely with the face itself."], "note_on_the_rates": "The bound precursor hardly leaves at these temperatures, so its metal is taken up however slowly it then reacts.", "rates": {"celsius": [250, 400, 550], "gas_pressure_Pa": 10, "log10_collisions_with_a_site_per_second": [4.1, 4.1, 4.0], "the_whole_molecule": {"vibrations": "estimated", "entropy_of_adsorption_J_per_mol_K_at_400_C_and_1_bar": -195, "desorption": {"log10_prefactor_per_second_at_400_C": 18.1, "arrhenius_activation_energy_eV_at_400_C": {"r²SCAN+rVV10": 3.37, "rev-vdW-DF2": 2.63, "optB88-vdW": 2.88}, "log10_rate_constant_per_second": {"r²SCAN+rVV10": [-14.4, -7.2, -2.6], "rev-vdW-DF2": [-7.3, -1.6, 2.0], "optB88-vdW": [-9.8, -3.5, 0.4], "spread": [7.1, 5.6, 4.6]}}, "log10_share_of_sites_taken_if_it_did_not_react": {"r²SCAN+rVV10": [0.0, 0.0, 0.0], "rev-vdW-DF2": [0.0, 0.0, 0.0], "optB88-vdW": [0.0, 0.0, 0.0], "spread": [0.0, 0.0, 0.0]}}, "reactions": [{"equation": "MoCl₅ → its products* (Mo–Cl parted)", "note": "No barrier was found on the path to its product. By r²SCAN+rVV10 at 250 °C its product mostly falls back, so its rate rests on the assumed further step, and would be higher if that is quicker.", "vibrations": "estimated", "log10_rate_of_first_reaching_its_product_per_site_per_second": {"r²SCAN+rVV10": [4.1, 4.1, 4.0], "rev-vdW-DF2": [4.1, 4.1, 4.0], "optB88-vdW": [4.1, 4.1, 4.0], "spread": [0.0, 0.0, 0.0]}, "log10_rate_per_site_per_second": {"r²SCAN+rVV10": [-6.8, -5.3, -4.3], "rev-vdW-DF2": [-6.7, -5.2, -4.3], "optB88-vdW": [-6.7, -5.2, -4.3], "spread": [0.1, 0.1, 0.0]}}]}}, "on_the_layer_with_one_molecule_missing": {"the_layer_alone": {"room_above_the_roomiest_site_Å": 4.1, "work_function_eV": 2.85, "dipole_e_Å": 1.7}, "binding": {"value": {"quantity": "adsorption energy of the whole precursor, which is negative where it binds", "eV": {"r²SCAN+rVV10": -5.79, "optB88-vdW": -5.15, "rev-vdW-DF2": -5.27}, "agreement": "The slab's 3 methods with dispersion agree on the sign, and span 0.64 eV, or 11% of r²SCAN+rVV10's value."}, "held_by": "bonding of its Mo to the face's Mo and bonding of its Cl to the face's Mo", "shortest_distances_Å": {"its Mo to the face's Mo": 2.6}, "height_of_its_Mo_above_the_undisturbed_layer's_highest_heavy_atom_Å": -1.2, "bader_charge_of_the_bound_molecule_e": -2.19}, "reactions": [{"sort": "scission of its Mo–Cl bond", "equation": "MoCl₅ → MoCl₄* + Cl*"}, {"sort": "the reaction of a pose as DFT relaxed it", "equation": "MoCl₅ → its products* (Mo–Cl parted)", "outcome": "A pose that the learned potential had reached from the gas, with springs keeping the precursor whole, reacted as DFT relaxed it. No barrier before that pose was searched for.", "values": [{"quantity": "reaction energy with all the products on the surface, from the layer and the gas apart", "eV": {"r²SCAN+rVV10": -6.22, "optB88-vdW": -5.66, "rev-vdW-DF2": -5.7}, "agreement": "The slab's 3 methods with dispersion agree on the sign, and span 0.56 eV, or 9% of r²SCAN+rVV10's value."}], "notes": ["In optB88-vdW the atoms' moments differ much from r²SCAN+rVV10's in the products on the surface.", "In rev-vdW-DF2 the atoms' moments differ much from r²SCAN+rVV10's in the products on the surface."], "states": [{"state": "the products on the surface", "energy_eV": -6.22, "height_of_its_Mo_above_the_undisturbed_layer's_highest_heavy_atom_Å": -1.1, "bonded_neighbours_Å": {"Mo131": "Cl135 2.42, Cl136 2.46, Cl132 2.49, Cl133 2.51, Mo71 2.58, Mo68 2.73, Mo88 2.97, Mo72 3.17"}, "bader_charges_e": {"Mo131": 0.99}, "moments_muB": {"cell": 1.41, "Mo131": 1.29}, "work_function_eV": 4.14, "dipole_e_Å": 0.59}], "positions_Å": {"the products on the surface": "Mo68 4.16 11.34 12.72; Mo71 1.91 13.55 12.65; Mo72 1.61 10.78 12.70; Mo73 1.16 8.11 12.60; Mo76 -0.71 12.97 12.78; Mo86 6.77 11.93 12.65; Mo131 3.02 12.67 14.81; Cl132 0.68 13.52 14.89; Cl133 5.42 11.94 14.94; Cl134 1.24 9.32 14.68; Cl135 2.51 11.32 16.75; Cl136 3.35 14.44 16.49"}}], "not_searched": ["No further reaction was searched, since in the learned potential the precursor reacts freely with the face itself."], "note_on_the_rates": "The bound precursor hardly leaves at these temperatures, so its metal is taken up however slowly it then reacts.", "rates": {"celsius": [250, 400, 550], "gas_pressure_Pa": 10, "log10_collisions_with_a_site_per_second": [4.1, 4.1, 4.0], "the_whole_molecule": {"vibrations": "estimated", "entropy_of_adsorption_J_per_mol_K_at_400_C_and_1_bar": -195, "desorption": {"log10_prefactor_per_second_at_400_C": 18.1, "arrhenius_activation_energy_eV_at_400_C": {"r²SCAN+rVV10": 5.65, "rev-vdW-DF2": 5.13, "optB88-vdW": 5.01}, "log10_rate_constant_per_second": {"r²SCAN+rVV10": [-36.4, -24.2, -16.5], "rev-vdW-DF2": [-31.4, -20.3, -13.4], "optB88-vdW": [-30.3, -19.5, -12.7], "spread": [6.1, 4.7, 3.8]}}, "log10_share_of_sites_taken_if_it_did_not_react": {"r²SCAN+rVV10": [0.0, 0.0, 0.0], "rev-vdW-DF2": [0.0, 0.0, 0.0], "optB88-vdW": [0.0, 0.0, 0.0], "spread": [0.0, 0.0, 0.0]}}, "reactions": [{"equation": "MoCl₅ → MoCl₄* + Cl*"}, {"equation": "MoCl₅ → its products* (Mo–Cl parted)", "note": "No barrier was found on the path to its product, so its rate is an upper limit.", "vibrations": "estimated", "log10_chance_that_a_colliding_molecule_reacts_before_it_leaves": {"r²SCAN+rVV10": [0.0, 0.0, 0.0], "rev-vdW-DF2": [0.0, 0.0, 0.0], "optB88-vdW": [0.0, 0.0, 0.0], "spread": [0.0, 0.0, 0.0]}, "log10_rate_per_site_per_second_if_it_were_the_only_reaction": {"r²SCAN+rVV10": [4.1, 4.1, 4.0], "rev-vdW-DF2": [4.1, 4.1, 4.0], "optB88-vdW": [4.1, 4.1, 4.0], "spread": [0.0, 0.0, 0.0]}}]}}, "run_times": ["annealing of the layer with the learned potential PET-MAD and D3(BJ), 2 runs (130 to 144 atoms): 218 to 423 s each on 16 vCPUs (AMD EPYC).", "search for the precursor's poses on the layer with the learned potential PET-MAD and D3(BJ), 2 runs (136 to 150 atoms): 485 to 521 s each on 16 vCPUs (AMD EPYC).", "search for the precursor's reaction in the layer with the learned potential PET-MAD and D3(BJ), 2 runs (136 to 150 atoms): 1,287 to 2,184 s each on 16 vCPUs (AMD EPYC).", "r²SCAN+rVV10 relaxation of a molecule in the DFT code, with the learned potential PET-MAD choosing the steps (6 atoms): 102 s on 8 vCPUs (AMD EPYC).", "r²SCAN+rVV10 single point of a molecule in the DFT code, with a search for lower electronic states (6 atoms): 49 s on 8 vCPUs (AMD EPYC).", "r²SCAN+rVV10 relaxation, with the learned potential PET-MAD choosing the steps, 7 runs (136 to 150 atoms): 484 to 2,829 s each on 32 vCPUs (AMD EPYC, Intel Xeon).", "anneals by molecular dynamics, and relaxations with a learned potential, and not DFT, 4 runs (136 to 150 atoms): 87 to 163 s each on one shared H100.", "r²SCAN+rVV10 relaxation, with the learned potential PET-MAD choosing the steps, 3 runs (130 to 144 atoms): 78 to 763 s each on 16 vCPUs (AMD EPYC, Intel Xeon).", "r²SCAN+rVV10 single point, with a search for lower electronic states, 2 runs (130 to 144 atoms): 965 to 1,957 s each on 16 vCPUs (AMD EPYC, Intel Xeon).", "r²SCAN+rVV10 single point, with a search for lower electronic states, 8 runs (136 to 150 atoms): 336 to 1,390 s each on 32 vCPUs (AMD EPYC, Intel Xeon).", "r²SCAN+rVV10 search for a saddle in the DFT code, with the learned potential PET-MAD choosing the steps, 3 runs (136 to 150 atoms): 786 to 1,547 s each on 32 vCPUs (AMD EPYC).", "rev-vdW-DF2 single point, with a search for lower electronic states, 4 runs (130 to 144 atoms): 425 to 654 s each on 16 vCPUs (AMD EPYC, Intel Xeon).", "optB88-vdW single point, with a search for lower electronic states, 4 runs (130 to 144 atoms): 500 to 1,229 s each on 16 vCPUs (AMD EPYC, Intel Xeon).", "rev-vdW-DF2 single point of a molecule in the DFT code, with a search for lower electronic states (6 atoms): 35 s on 8 vCPUs (AMD EPYC).", "optB88-vdW single point of a molecule in the DFT code, with a search for lower electronic states (6 atoms): 52 s on 8 vCPUs (AMD EPYC).", "rev-vdW-DF2 single point, with a search for lower electronic states, 6 runs (136 to 150 atoms): 196 to 758 s each on 32 vCPUs (AMD EPYC, Intel Xeon).", "optB88-vdW single point, with a search for lower electronic states, 6 runs (136 to 150 atoms): 171 to 754 s each on 32 vCPUs (AMD EPYC, Intel Xeon)."]}